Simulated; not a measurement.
{"formula": "CoO", "space_group": "Fm-3m", "property": "the electronic and static permittivities, Born charges and optical vibrations at Γ", "method": {"name": "the dielectric response, starting from the crystal as relaxed in r²SCAN", "program": "our DFT code", "in_general": "Perturbation theory gives the electronic permittivity and, except in most magnets, the Born charges. Where it can't take the ground state's functional, another stands in. Harmonic vibrations give the ions' part. Against measurements, r²SCAN's electronic permittivity was typically 5% off (HSE06's 2%), at worst 31% high or 66% low, and the top frequency 3%. Across 120 crystals, r²SCAN's static permittivity was typically 4% off below 20, and 21% above. Our DFT code gives the electrons' response and force constants. A repeat uses VASP. Our own scripts take slopes where runs give only forces or Berry phases, impose symmetry and sum rules, find the modes, and apply Gonze and Lee's formulas."}, "structure": {"cell": {"a": 4.23}, "sites": [["Co", "4a", 0, 0, 0], ["O", "4b", 0.5, 0.5, 0.5]], "relaxed_in": "r²SCAN", "starting_structure": "a measured one from the Crystallography Open Database"}, "values": {"electronic_permittivity": null, "static_permittivity": null, "refractive_index": null, "birefringence": null, "lowest_optical_vibration_at_Γ_in_cm⁻¹": null, "highest_vibration_at_Γ_without_the_longitudinal_shift_in_cm⁻¹": null, "highest_vibration_at_Γ_with_the_longitudinal_shift_in_cm⁻¹": null}, "notes_on_the_results": {"notes": ["Permittivity: no result. This run in r²SCAN, on its own k-mesh, didn't regain the gap that the ground state's run has."]}, "run_times": {"this_calculation": ["Our DFT code, r²SCAN finite-difference Γ-point phonons with their ground state, stopped by an error (4 atoms, 784 k-points, spin-polarised): 4 s on 16 vCPUs (AMD EPYC)."]}}